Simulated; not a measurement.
{"formula": "CrMn4Ru", "space_group": "C2", "property": "magnetic ground state among collinear orders", "method": {"name": "r²SCAN", "program": "dft", "known_error": "On metals of V to Ni other than oxides and halides in our tests, it told rightly whether a magnet has a net moment or is an antiferromagnet in 82 of 96, made strong magnets' net moments 14% too large on average, and gave moments to 13 of 22 that have no magnetic order. Its competing phases and elements may have used any of our builds. Put on one zero, their energies agreed within 0.13 meV per atom in nine of ten, but about one magnetic run in fifty ended in another state."}, "notes": ["The moments are spins alone, and a site's is that within a sphere whose radius is about 0.4 of its atom's shortest bond.", "A label such as Mn1 counts that element's sites, in the structure's order.", "r²SCAN puts the magnetic metals Cr, Fe and Co too low in energy beside many of their compounds, so one that has been made can seem unstable, most of all where that element is among its competing phases.", "Plain r²SCAN's moments in the antiferromagnetic metals that we tested were about right where the measured ones are large, but 1 to 2 μB too high where those are about 2 μB or less. Plain r²SCAN also gives moments, small or large, to many metals that have no magnetic order.", "r²SCAN's large moments on Mn made several metals' volumes over 5% too large in our tests."], "caution": "Some of these results are doubtful; see the notes after them.", "values": {"magnetic_order": "antiferromagnetic", "kind_of_order_is_decided_in_this_method": true, "net_moment_μB_per_formula_unit": 0.0, "site_moments_μB": {"Cr": [3.14, -3.14], "Mn1": [3.36, -3.36], "Mn2": [3.28, -3.28]}, "list_of_orders": [{"order": "the ground state's order (spins opposed in 2/3 of the Mn–Mn pairs at 2.46 Å, 2/3 at 2.47 Å and 1/3 at 4.27 Å)", "energy_meV_per_magnetic_atom": -477}, {"order": "spins opposed in half of the Mn–Mn pairs at 2.46 Å, half at 2.47 Å and half at 4.27 Å", "energy_meV_per_magnetic_atom": -440}, {"order": "spins opposed in 2/3 of the Mn–Mn pairs at 2.46 Å, 2/3 at 2.47 Å and 2/3 at 4.27 Å", "energy_meV_per_magnetic_atom": -423}, {"order": "spins opposed in half of the Mn–Mn pairs at 2.46 Å, none at 2.47 Å and half at 4.27 Å", "energy_meV_per_magnetic_atom": -373}, {"order": "Cr opposed to Mn", "energy_meV_per_magnetic_atom": -313}, {"order": "parallel spins on Cr and Mn with Ru opposed", "energy_meV_per_magnetic_atom": 0}]}, "structure": {"cell": {"a": 6.904, "b": 6.836, "c": 4.831, "beta": 132.78}, "sites": [["Cr", "2a", 0, 0, 0], ["Mn", "4c", 0.0648, 0.6268, 0.8046], ["Mn", "4c", 0.2478, 0.8912, 0.6947], ["Ru", "2b", 0, 0.2616, 0.5]], "relaxed_in": "r²SCAN", "starting_structure": "a calculated one from the Alexandria database"}, "ground_state": {"method": "r²SCAN", "program": "dft", "energy_above_hull_meV_per_atom": 247}, "notes_on_the_results": {"notes": ["By their coarse meshes of k-points, the list's energies can be several meV off.", "The crystal's relaxation began in space group F-43m with 6 atoms in the primitive cell, and didn't keep that symmetry.", "Spins are opposed in all of the Mn1–Mn2 pairs at 2.42 Å and in all of the Mn1–Mn1 pairs at 2.43 Å.", "This is the lowest state found from 26 collinear starts. The list's distances and energies, per Cr or Mn atom, are from rougher runs with fewer k-points, on one structure from earlier in the search, far from the final one. With the two compared states relaxed and with the full k-points, this state lies 228 meV per Cr or Mn atom below the state that parallel spins led to. Some spins of a parallel start turned over by themselves, so there is no relaxed parallel state to compare with. The list leaves out further states, from −368 up."]}}